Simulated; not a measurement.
{"formula": "KEuSiS4", "space_group": "P2_1", "property": "the band gap in LAK, TASK, mTASK or HLE17, semilocal stand-ins for a hybrid", "method": {"name": "a meta-GGA made for gaps, starting from the crystal as relaxed in r²SCAN", "program": "VASP 6.6.1", "settings": {"functional": "LAK"}, "run_in": "LAK", "in_general": "Each meta-GGA is self-consistent on the ground state's structure and magnetic order, without spin–orbit coupling. In our tests against measured gaps, mean errors for s–p semiconductors and wide-gap insulators were: TASK +0.1 and −0.5 eV, mTASK +0.4 and +0.5, LAK −0.2 and −2.4, HLE17 −0.3 and −1.7, and r²SCAN −0.6 and −2.5. All were low for oxides with empty d shells, and TASK averaged −0.7 in oxides and fluorides. VASP gives the levels, and our own scripts find the band edges. Any check in GPAW calls Libxc through a wrapper of our own for LAK and HLE17, and makes some of its PAW files afresh.", "caveats": ["In an insulator, potentials of this kind put the f levels of Eu too near the Fermi level. So a real gap that involves them usually comes out too small, and is often missing where the shell holds electrons.", "The ground state's runs didn't search the filling of the open d or f shell, so a state of lower energy, perhaps with a gap, may have been missed."]}, "notes": ["In an insulator, potentials of this kind put the f levels of Eu too near the Fermi level. So a real gap that involves them usually comes out too small, and is often missing where the shell holds electrons."], "structure": {"cell": {"a": 6.569, "b": 6.721, "c": 8.583, "beta": 107.27}, "sites": [["K", "2a", 0.2308, 0, 0.4341], ["Eu", "2a", 0.2665, 0.0304, 0.9449], ["Si", "2a", 0.2822, 0.482, 0.1807], ["S", "2a", 0.0856, 0.4328, 0.9378], ["S", "2a", 0.0894, 0.4787, 0.3373], ["S", "2a", 0.4833, 0.7539, 0.772], ["S", "2a", 0.4654, 0.7469, 0.2064]], "relaxed_in": "r²SCAN", "starting_structure": "a measured one from the Crystallography Open Database"}, "values": {"band_gap_in_LAK_in_eV": 0.08, "excess_of_the_least_direct_gap_over_the_band_gap_in_LAK_in_eV": 0.02}, "notes_on_the_results": {"notes": ["Band gap in LAK, by VASP, on the structure and in the magnetic order that r²SCAN gave: 0.08 eV, indirect, from Γ to a point near k = (0, 0.26, 0.5). Both edges belong to the majority spin. The least direct gap within one spin is 0.10 eV, at the zone-boundary point k = (0, 0, 0.5). Here k is in the reciprocal axes of the conventional cell.", "Band gap in r²SCAN itself, by our DFT code in the ground state: 0.06 eV, indirect, from Γ to a point near k = (0, 0.29, 0.5).", "Moments within atomic spheres in LAK: Eu 6.37 μB (r²SCAN has 6.35)."]}, "run_times": {"this_calculation": ["VASP, LAK ground state and band-edge search, including its r²SCAN start (14 atoms, 72 k-points, spin-polarised): 36 min on 16 vCPUs (AMD EPYC)."]}}